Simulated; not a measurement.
{"formula": "CsTc(SO4)2", "space_group": "P-3", "property": "refractive index and optical absorption", "method": {"name": "r²SCAN by independent particles, moved to HSE06's gap, without excitons, local fields, phonons or spin–orbit coupling", "program": "dft", "known_error": "We have no test on magnets, and in our tests on 54 other crystals with direct gaps over 1.2 eV, it missed the refractive index measured below the gap by 3% on average."}, "notes": ["The onsets share the error of HSE06's gap. In our one test on a magnet of a 4d or 5d metal HSE06's gap was about 2 eV wider than the measured one, and in 44 magnetic insulators of 3d metals it missed by 0.7 eV on average.", "The remaining notes are on the crystal's structure and ground state.", "r²SCAN can choose the wrong magnetic order, or give one to a crystal that really has none."], "caution": "Some of these results are doubtful; see the notes after them.", "values": {"refractive_index_at_long_wavelengths": 1.7, "electronic_permittivity": 2.89, "refractive_index_at_589_nm": 1.74, "refractive_index_at_589_nm_by_polarisation": {"across c": 1.76, "along c": 1.7}, "birefringence_at_long_wavelengths": 0.035, "birefringence_at_589_nm": 0.083, "abbe_number": null, "onset_of_direct_absorption_at_1_per_μm_eV": 2.4, "onset_above_band_gap_eV": 0.04, "onset_of_direct_absorption_at_10_per_μm_eV": 4.59, "direct_absorption_at_589_nm_per_μm": 0, "efficiency_of_an_ideal_solar_cell_0.5_μm_thick_by_direct_absorption_percent": 9.1}, "structure": {"cell": {"a": 4.876, "c": 8.997}, "sites": [["Cs", "1a", 0, 0, 0], ["Tc", "1b", 0, 0, 0.5], ["S", "2d", "1/3", "2/3", 0.3065], ["O", "2d", "1/3", "2/3", 0.1451], ["O", "6g", 0.061, 0.3644, 0.3615]], "relaxed_in": "r²SCAN", "starting_structure": "a calculated one, made by putting other elements into a structure from the Materials Project or the Crystallography Open Database and relaxing it with the learned potential PET-OMat"}, "ground_state": {"method": "r²SCAN", "program": "dft", "energy_above_hull_meV_per_atom": 21, "magnetic_order": "ferromagnetic", "kind_of_order_is_decided_in_this_method": false}, "notes_on_the_results": {"notes": ["Every transition is moved up by 1.65 eV, which makes the least direct gap 2.36 eV, as in HSE06. That is also its band gap.", "The transition across r²SCAN's least direct gap, at L, is forbidden or nearly so: its Kane energy 2|p|²/m is under 0.01 eV. No transition at that point up to 3.0 eV higher has a mean Kane energy of 1 eV.", "Some polarisation reaches 1 per μm at 2.37 eV, but from 2.92 to 4.09 eV none does, and only at 5.17 eV do they all. By axis, it is first reached at 2.38 eV across c and 5.17 eV along c. In between, the strongest absorption falls back to 0.00 per μm, at 3.08 eV.", "Up to 9 eV, the mean ε₂, smoothed by 0.1 eV, has 5 peaks, of which the lowest in energy and the most prominent are 0.40 at 2.6 eV, 0.46 at 4.6 eV, 1.6 at 6.2 eV and 2.0 at 7.9 eV.", "The mean index rises by 0.0393 from 656 to 486 nm, for an Abbe number of 18.9, which doesn't count, since the crystal absorbs at or near those wavelengths.", "Sunlight (AM1.5G) offers 8.0 mA/cm² above the band gap of 2.36 eV, of which a film 500 nm thick on a mirror, with no reflection at its front, absorbs 4.8. With only the radiative loss of a perfect absorber with that gap, a film's efficiency would be 9.1%. That is as uncertain as the absorption near the edge.", "The shift exceeds the gap that it corrects, so the strength of the absorption near the edge is uncertain. Where that absorption is strong, the index is uncertain too, even at long wavelengths. In a magnet one shift for all transitions is crude, and those within an ion's own shell, which colour many such crystals, are missing. Its magnetic order, with its orbitals, has less symmetry than the given structure, and so adds to any difference between polarisations. Domains, or warmth, would average that part out.", "The order of its spins splits polarisations that the given structure makes alike, so the spread of the onsets is unsure, and the birefringence may owe something to that order.", "A weaker band lies below the main absorption, and the onset at 1 per μm may be either's.", "The remaining notes are on the crystal's structure and ground state.", "The magnetic order is undecided, since the lowest states are too close to rank with confidence.", "A distortion to a lower symmetry strains the crystal by up to 0.6% and shifts atoms by up to 0.09 Å, which is averaged out in the structure that is given.", "Without a U, the gap in r²SCAN of a compound with moments on an open d shell can be several times too narrow."]}, "run_times": {"this_property": ["HSE06 single point with band energies (12 atoms, 50 k-points, bands at 6 k-points, spin-polarised): 76 s on 16 vCPUs (Intel Xeon).", "r²SCAN single point with independent-particle optics (12 atoms, 240 k-points, 120-point k-mesh for the optics, 87 bands, k·p interpolation between the k-points, spin-polarised): 65 s on 16 vCPUs (Intel Xeon).", "r²SCAN single point with independent-particle optics (12 atoms, 240 k-points, 1 k-point for the optics, 22 empty bands, spin-polarised): 63 s on 16 vCPUs (Intel Xeon).", "Together these used 54 vCPU-minutes."]}}